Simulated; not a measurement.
{"formula": "LaVI5O16", "space_group": "P2_1/c", "property": "relaxed structure and ground state", "method": {"name": "LDA", "program": "dft", "in_general": "The crystal is relaxed with density functional theory in a plane-wave PAW code, using LDA, the local density approximation, with spin. DFT starts from a learned potential's guess (PET-MAD or PET-OMat) where that lies near the starting structure, and from the starting structure too where the guess goes far. A few collinear magnetic orders are tried wherever a moment survives, and the relaxation keeps the starting symmetry unless such an order lowers it. All this is at 0 K, for perfectly ordered crystals, without zero-point energy, spin–orbit coupling, a Hubbard U or long-range dispersion forces.", "caveats": ["Its PAW files were made for PBE, and in tests two programs' LDA formation energies typically differed by 0.01 eV per atom, and by 0.02 in oxides."]}, "caution": "Some of these results are doubtful; see the notes after them.", "structure": {"cell": {"a": 7.235, "b": 17.66, "c": 12.314, "beta": 124.31}, "sites": [["La", "4e", 0.0212, 0.2341, 0.2639], ["V", "4e", 0.4978, 0.5021, 0.766], ["I", "4e", 0.0121, 0.5009, 0.2406], ["I", "4e", 0.1118, 0.6328, 0.5431], ["I", "4e", 0.3359, 0.3193, 0.1052], ["I", "4e", 0.3294, 0.6628, 0.0641], ["I", "4e", 0.4735, 0.1209, 0.0662], ["O", "4e", -0.0052, 0.0929, 0.1955], ["O", "4e", 0.0494, 0.1768, 0.4563], ["O", "4e", 0.102, 0.0598, 0.8813], ["O", "4e", 0.1507, 0.6535, 0.8867], ["O", "4e", 0.2211, 0.7015, 0.4784], ["O", "4e", 0.2223, 0.6836, 0.6958], ["O", "4e", 0.2598, 0.198, 0.9833], ["O", "4e", 0.2867, 0.2315, 0.7146], ["O", "4e", 0.2981, 0.0816, 0.6421], ["O", "4e", 0.3227, 0.5202, 0.3088], ["O", "4e", 0.3075, 0.559, 0.0866], ["O", "4e", 0.3044, 0.5164, 0.7981], ["O", "4e", 0.347, 0.0871, 0.1526], ["O", "4e", 0.3364, 0.6837, 0.2997], ["O", "4e", 0.3416, 0.5658, 0.6023], ["O", "4e", 0.4013, 0.1631, 0.4184]], "relaxed_in": "LDA", "starting_structure": "a measured one from the Crystallography Open Database", "before_relaxation": {"space_group": "P2_1/c", "cell": {"a": 7.562, "b": 18.102, "c": 12.624, "beta": 124.26}, "sites": [["La", "4e", 0.0119, 0.2338, 0.2602], ["V", "4e", 0.4961, 0.5013, 0.7682], ["I", "4e", 0.0297, 0.5051, 0.2408], ["I", "4e", 0.1288, 0.6293, 0.5518], ["I", "4e", 0.3129, 0.3264, 0.1024], ["I", "4e", 0.3457, 0.6629, 0.0658], ["I", "4e", 0.4579, 0.1247, 0.0631], ["O", "4e", 0.0091, 0.0928, 0.2105], ["O", "4e", 0.0487, 0.1763, 0.4525], ["O", "4e", 0.0943, 0.0515, 0.8741], ["O", "4e", 0.1725, 0.6612, 0.8931], ["O", "4e", 0.2021, 0.6964, 0.4763], ["O", "4e", 0.2177, 0.6822, 0.6935], ["O", "4e", 0.25, 0.1943, 0.9741], ["O", "4e", 0.267, 0.2214, 0.7094], ["O", "4e", 0.2819, 0.0786, 0.6346], ["O", "4e", 0.3116, 0.5223, 0.3], ["O", "4e", 0.318, 0.5646, 0.0859], ["O", "4e", 0.3306, 0.5186, 0.8061], ["O", "4e", 0.3479, 0.0881, 0.1507], ["O", "4e", 0.3518, 0.6863, 0.3128], ["O", "4e", 0.359, 0.57, 0.6107], ["O", "4e", 0.3959, 0.1667, 0.412]]}}, "values": {"volume_Å3_per_atom": 14.13, "density_g_per_cm3": 5.52, "formation_energy_eV_per_atom": -1.25, "band_gap_eV": 0.24, "least_direct_gap_eV": 0.24, "magnetic_order": "ferromagnetic", "net_spin_moment_μB_per_formula_unit": 1.0, "largest_atomic_spin_moment_μB": 0.61}, "measured": ["The calculation began from the structure of COD 7026263 (Sun et al., Dalton Transactions, 2010, doi:10.1039/c0dt00305k)."], "notes_on_the_results": {"notes": ["Relaxed LaVI₅O₁₆: space group P2_1/c, 92 atoms in the primitive cell, 14.13 Å³ per atom, 5.52 g/cm³", "Neighbours: La has 9 O at 2.40 to 2.62 Å. V has 6 O (1 at 1.67 and 5 at 1.88 to 2.01 Å) [VO₆ octahedron, uneven bonds, angles 76 to 103°]. I1 has 4 O (2 at 1.82, 1 at 1.93 and 1 at 2.08 Å). I2 and I4 have 3 O at 1.81 to 1.87 Å [IO₃ trigonal pyramid]. I3 has 4 O (3 at 1.81 to 1.87 and 1 at 2.49 Å) [IO₃ trigonal pyramid]. I5 has 4 O (3 at 1.81 to 1.87 and 1 at 2.27 Å) [IO₃ trigonal pyramid]. O1, O2, O4, O5, O6, O8, O14 and O16 have 1 I at 1.81 to 1.85 Å and 1 La at 2.40 to 2.62 Å. O3 has 1 I at 1.82 Å. O7 has 2 I at 1.87 and 2.49 Å and 1 La at 2.54 Å. O9, O11, O13 and O15 have 1 I at 1.82 to 1.87 Å and 1 V at 1.88 to 2.01 Å (I–O–V 114 to 132°). O10 has 2 I at 1.93 and 2.27 Å and 1 V at 2.01 Å. O12 has 1 V at 1.67 Å and 1 I at 2.08 Å (V–O–I 152°).", "DFT ends in this structure both from the starting structure and from a learned potential's guess.", "Formation energy: −1.250 eV per atom, from double hcp La (space group P6_3/mmc), bcc V (space group Im-3m), solid I₂ (space group Cmce) and O₂ molecules.", "Magnetism: undecided, since a doubled cell would be over our limit of 160 atoms, and so no order that alternates from cell to cell was tried. The results here are for the lowest order that was found without doubling the cell, which is ferromagnetic, with a net moment of 1.00 μB per formula unit (μ₀M = 0.036 T). There too, the lowest states are too close to rank with confidence. The moments within atomic spheres, whose radii are about 0.4 of each atom's shortest bond and so grow with it, are V 0.61, O12 −0.04 μB.", "This is the lowest state found from six collinear starts. On the structure relaxed from parallel spins, rougher runs with fewer k-points give the states these energies in meV per V, by the share of V–V pairs that are opposed: parallel, 0; none at 5.75 Å and all at 8.84 Å, +0.7; half at 5.75 Å and half at 8.84 Å, +1.7; all at 5.75 Å and all at 8.84 Å, +2.8. With the full k-points, and relaxed only where that promised a gain, the best other state lies 0.7 meV per V higher. The list leaves out further states, from +3.1 up.", "Band gap (LDA): 0.24 eV, direct, at the zone-boundary point k = (0.5, 0, 0). Both edges belong to the majority spin. The valence bands are as high at a point near k = (0.31, 0, −0.58), to within 0.01 eV. Here k is in the reciprocal axes of the conventional cell."]}, "run_times": {"this_calculation": ["The learned potential PET-OMat, first guess at the structure, which DFT may not use (92 atoms): 17 s on 4 vCPUs (Intel Xeon).", "LDA single point, 13 runs (92 atoms): from 28 s (12 k-points, light settings) to 2.8 min (36 k-points, spin-polarised) on 16 vCPUs, summing to 21 min.", "LDA relaxation, 2 runs (92 atoms, spin-polarised): 2.7 min (6 k-points, 11 steps) and 5.3 min (18 k-points, 10 steps) on 16 vCPUs (Intel Xeon).", "LDA single point with band energies, 2 runs (92 atoms, 36 k-points, spin-polarised): 2.6 min (bands at 51 k-points) and 7.7 min (bands at 90 k-points) on 16 vCPUs (Intel Xeon).", "Together these used 10 vCPU-hours."]}}